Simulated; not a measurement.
{"formula": "Gd3CuSiS7", "space_group": "P6_3", "property": "magnetic ordering temperature, exchange couplings and magnons", "method": {"name": "r²SCAN fit to collinear orders' energies, with a classical Monte Carlo", "program": "The DFT code and UppASD 6.0.2", "known_error": "Our tests had too few crystals with such spins to give its error."}, "notes": ["These values belong to the calculated collinear order, which may well not be the real one, and another order would have others.", "The couplings are from the energies of collinear orders, with the relaxed crystal held. 22 runs were made, in cells of up to 48 atoms. The k-meshes have 12 to 36 points.", "The model leaves out anisotropy, which can hold a collinear order against a small gain.", "The Curie–Weiss temperature is much rougher than an ordering temperature, and can have the wrong sign where couplings compete.", "A coupling's neighbours are the number of such pairs that an atom of its first site has, on average.", "With the same couplings, quantum spins S would have mean-field and Curie–Weiss temperatures (S + 1)/S times as large as these classical ones.", "The model leaves out the spins' dipolar energy, which matters where they order at a few kelvin.", "The remaining notes are on the crystal's structure and ground state.", "The gap in r²SCAN is typically 20 to 30% too narrow, by our tests.", "r²SCAN can choose the wrong magnetic order, or give one to a crystal that really has none."], "caution": "Some of these results are doubtful; see the notes after them.", "structure": {"cell": {"a": 9.976, "c": 5.72}, "sites": [["Gd", "6c", 0.1271, 0.3571, 0], ["Cu", "2a", 0, 0, 0.4634], ["Si", "2b", "1/3", "2/3", 0.5888], ["S", "2b", "1/3", "2/3", 0.2217], ["S", "6c", 0.0911, 0.2544, 0.4771], ["S", "6c", 0.1088, 0.5851, 0.7349]], "relaxed_in": "r²SCAN", "starting_structure": "a calculated one from the Materials Project"}, "values": {"curie_temperature_K": null, "mean_field_temperature_K": null, "curie_weiss_temperature_K": -6.0, "model_keeps_the_order": false, "magnon_bandwidth_meV": null, "mean_spins_with_what_they_induce_μB": {"Gd": 7.0}, "chief_couplings": [{"pair": "Gd–Gd", "distance_Å": 4.24, "neighbours": 2, "spins": "67% opposed", "J_meV": -0.17}, {"pair": "Gd–Gd", "distance_Å": 4.24, "neighbours": 2, "spins": "67% opposed", "J_meV": -0.02}, {"pair": "Gd–Gd", "distance_Å": 4.72, "neighbours": 2, "spins": "67% opposed", "J_meV": 0.21}, {"pair": "Gd–Gd", "distance_Å": 5.42, "neighbours": 2, "spins": "67% opposed", "J_meV": -0.64}, {"pair": "Gd–Gd", "distance_Å": 5.47, "neighbours": 2, "spins": "parallel", "J_meV": 0.06}, {"pair": "Gd–Gd", "distance_Å": 5.72, "neighbours": 2, "spins": "parallel", "J_meV": -0.18}, {"pair": "Gd–Gd", "distance_Å": 6.88, "neighbours": 2, "spins": "parallel", "J_meV": 0.0}, {"pair": "Gd–Gd", "distance_Å": 7.1, "neighbours": 2, "spins": "parallel", "J_meV": 0.03}, {"pair": "Gd–Gd", "distance_Å": 7.41, "neighbours": 2, "spins": "67% opposed", "J_meV": -0.01}, {"pair": "Gd–Gd", "distance_Å": 7.76, "neighbours": 2, "spins": "67% opposed", "J_meV": -0.01}, {"pair": "Gd–Gd", "distance_Å": 7.88, "neighbours": 2, "spins": "67% opposed", "J_meV": -0.01}, {"pair": "Gd–Gd", "distance_Å": 8.32, "neighbours": 2, "spins": "67% opposed", "J_meV": -0.04}, {"pair": "Gd–Gd", "distance_Å": 8.32, "neighbours": 2, "spins": "67% opposed", "J_meV": 0.0}]}, "ground_state": {"method": "r²SCAN", "program": "dft", "energy_above_hull_meV_per_atom": 0, "magnetic_order": "ferrimagnetic", "kind_of_order_is_decided_in_this_method": false}, "notes_on_the_results": {"notes": ["They are fitted to E = −Σ J e·e over pairs of unit vectors, so a positive J favours parallel spins. There are 15 couplings, out to 8.3 Å, which take in those of longer bonds. Of the couplings, 2 are too small to tell from none, and taken as none. The fit has no separate term for 2 bonds within that reach. The fit misses the energies by 0.00 meV per spin, where those energies span 1.7 meV per spin. One of the orders lies 0.49 meV per spin below the calculated order.", "All of one atom's couplings add up to: Gd +0.24 meV. In such a sum each counts as positive where it favours this order. In the model, parallel spins lie 0.90 meV per spin above this order, with the structure held.", "Cooled in UppASD, the model ends in a spiral or canted state, 0.65 meV per spin below this order. That gain is 84.2% of the cooled state's energy. In that state the Gd–Gd pairs at 5.42 Å that are parallel in this order have a mean cosine of −0.50, and the Gd–Gd pairs at 5.72 Å that are parallel in this order have a mean cosine of −1.00.", "In a classical Monte Carlo (UppASD) the cooled state orders at 2.6 K, against 6.0 K in mean field. Since that state isn't the collinear order that was calculated, neither of its temperatures is given as a value. In a ferrimagnet the Curie–Weiss temperature describes only the susceptibility far above the transition, and says little about the transition itself.", "The remaining notes are on the crystal's structure and ground state.", "The magnetic order is undecided, since the lowest states are too close to rank with confidence.", "The gap depends on the order: in r²SCAN and on the same k-points, another state, with opposed spins and no net moment, has a gap that is 0.05 eV wider."]}, "run_times": {"this_property": ["r²SCAN single point, 21 runs (spin-polarised): from 21 s (24 atoms, 36 k-points) to 85 s (48 atoms, 18 k-points) on 16 vCPUs (AMD EPYC), summing to 16 min.", "r²SCAN single point (24 atoms, 36 k-points, spin-polarised): 59 s on 4 vCPUs (AMD EPYC).", "UppASD, classical Heisenberg Monte Carlo temperature scan with the model's ground state (6 spins and 78 couplings per cell, supercells of some thousands of spins): 43 s on 16 vCPUs (AMD EPYC).", "Together these used 4.5 vCPU-hours."]}}